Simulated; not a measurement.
{"formula": "Li2SeO4", "space_group": "R-3", "property": "band gap under pressure", "method": {"name": "r²SCAN, from cells of slightly less and more volume with the shape and atoms relaxed, at 0 K", "program": "dft", "known_error": "In our tests of r²SCAN on nine mostly stiff crystals without moments, the gap's dE/d ln V was on average 1.0 eV from the measured one and its dE/dP 7 meV per GPa, though a soft crystal's error per GPa can be many times that."}, "notes": ["The remaining notes are on the crystal's structure and ground state.", "The gap in r²SCAN is typically 20 to 30% too narrow, by our tests."], "structure": {"cell": {"a": 13.954, "c": 9.306}, "sites": [["Li", "18f", 0.0163, 0.2081, 0.0856], ["Li", "18f", 0.0196, 0.212, 0.4154], ["Se", "18f", 0.0147, 0.2126, 0.7503], ["O", "18f", 0.0039, 0.3244, 0.7486], ["O", "18f", 0.0786, 0.2086, 0.8967], ["O", "18f", 0.0812, 0.2094, 0.606], ["O", "18f", 0.1042, 0.215, 0.2501]], "relaxed_in": "r²SCAN", "starting_structure": "a measured one from the Crystallography Open Database"}, "values": {"gap_slope_with_pressure_meV_per_GPa": 44.9, "gap_slope_with_log_volume_eV": -2.3, "least_direct_gap_slope_with_log_volume_eV": -2.41, "hydrostatic_bulk_modulus_GPa": 51.2}, "ground_state": {"method": "r²SCAN", "program": "dft", "energy_above_hull_meV_per_atom": 0, "band_gap_eV": 4.93, "magnetic_order": "none"}, "notes_on_the_results": {"notes": ["With 2% less and more volume (steps of 0.02 in ln V), and the shape and atoms relaxed, the pressure changes by +1.08 and −0.97 GPa, which is a bulk modulus of 51.2 GPa. Each 1% of volume changes a by 0.35% and c by 0.30%.", "The r²SCAN gap changes by +46 meV when squeezed and by −46 meV when stretched, so dE/d ln V is −2.30 eV and dE/dP is 44.9 meV per GPa.", "The least direct gap changes by +49 meV when squeezed and by −48 meV when stretched, so its dE/d ln V is −2.41 eV and its dE/dP is 47.1 meV per GPa."]}, "run_times": {"this_property": ["r²SCAN relaxation in a fixed cell, 5 runs (42 atoms, 100 k-points): from 16 s (2 steps) to 30 s (4 steps) on 16 vCPUs (AMD EPYC), summing to 1.9 min.", "r²SCAN single point with band energies, 3 runs (42 atoms, 3×3×3 k-mesh): from 7 s (bands at 12 k-points) to 16 s (bands at 30 k-points) on 16 vCPUs (AMD EPYC), summing to 32 s.", "Together these used 39 vCPU-minutes."]}}